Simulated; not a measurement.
{"formula": "Bi14O16(SeO4)5", "space_group": "C2", "property": "refractive index and optical absorption", "method": {"name": "r²SCAN by independent particles, moved to HSE06's gap, without excitons, local fields, phonons or spin–orbit coupling", "program": "dft", "known_error": "In our tests on 54 crystals with direct gaps over 1.2 eV, it missed the refractive index measured below the gap by 3% on average, while Abbe numbers were about a quarter too high, and absorption near the edge was often only half the measured."}, "notes": ["If p, d or f levels of Bi form a band edge, spin–orbit coupling mixes them, which can brighten a weak or forbidden transition, though not one that parity forbids, and can shrink the spread between polarisations.", "The onsets share the error of HSE06's gap. In our tests on 56 compounds of Tl, Pb or Bi, HSE06 without spin–orbit coupling missed the measured gap by 0.5 eV on average, and was usually too wide.", "Coordinates of k are in the reciprocal axes of the conventional cell.", "The remaining notes are on the crystal's structure and ground state.", "With spin–orbit coupling a gap in r²SCAN is usually too narrow, so it needn't be nearer the real one than the gap without."], "caution": "Some of these results are doubtful; see the notes after them.", "values": {"refractive_index_at_long_wavelengths": 2.17, "electronic_permittivity": 4.72, "refractive_index_at_589_nm": 2.24, "refractive_index_at_589_nm_by_polarisation": {"perpendicular to the ab plane": 2.2, "along b": 2.25, "along a": 2.27}, "birefringence_at_long_wavelengths": 0.054, "birefringence_at_589_nm": 0.063, "abbe_number": 24, "onset_of_direct_absorption_at_1_per_μm_eV": 4.14, "onset_above_band_gap_eV": 0.28, "onset_of_direct_absorption_at_10_per_μm_eV": 4.77, "direct_absorption_at_589_nm_per_μm": 0, "efficiency_of_an_ideal_solar_cell_0.5_μm_thick_by_direct_absorption_percent": 0.0}, "structure": {"cell": {"a": 35.095, "b": 5.72, "c": 8.316, "beta": 101.44}, "sites": [["Bi", "4c", 0.0262, 0.0028, 0.3217], ["Bi", "4c", 0.0513, 0.499, 0.6129], ["Bi", "4c", 0.1021, 0.4945, 0.2621], ["Bi", "4c", 0.1314, 0.9895, 0.5538], ["Bi", "4c", 0.1788, 0.0031, 0.2172], ["Bi", "4c", 0.2107, 0.5707, 0.5323], ["Bi", "4c", 0.2441, 0, 0.8178], ["Se", "2a", 0, 0.4949, 0], ["Se", "4c", 0.0796, 0.0038, 0.938], ["Se", "4c", 0.1682, 0.5238, 0.893], ["O", "2b", 0, 0.2317, 0.5], ["O", "2b", 0, 0.7249, 0.5], ["O", "4c", 0.0132, 0.3366, 0.8538], ["O", "4c", 0.0356, 0.6575, 0.1016], ["O", "4c", 0.0443, 0.8658, 0.8116], ["O", "4c", 0.0669, 0.1319, 0.0991], ["O", "4c", 0.0732, 0.2731, 0.4307], ["O", "4c", 0.0778, 0.7592, 0.4444], ["O", "4c", 0.0967, 0.1939, 0.823], ["O", "4c", 0.1139, 0.8183, 0.0203], ["O", "4c", 0.1344, 0.5819, 0.7304], ["O", "4c", 0.1479, 0.2227, 0.3695], ["O", "4c", 0.1519, 0.7395, 0.3828], ["O", "4c", 0.1575, 0.4089, 0.0602], ["O", "4c", 0.1938, 0.7643, 0.9525], ["O", "4c", 0.1997, 0.9244, 0.6181], ["O", "4c", 0.1992, 0.3426, 0.8296], ["O", "4c", 0.2295, 0.7376, 0.3308], ["O", "4c", 0.232, 0.2197, 0.3066]], "relaxed_in": "r²SCAN", "starting_structure": "a guess, made by putting other elements into another crystal's structure, and relaxing or resizing it with learned potentials"}, "ground_state": {"method": "r²SCAN", "program": "dft", "energy_above_hull_meV_per_atom": 0, "magnetic_order": "none"}, "notes_on_the_results": {"notes": ["Every transition is moved up by 0.80 eV, which makes the least direct gap 3.87 eV, as in HSE06. That is also its band gap, to within 0.02 eV.", "The transition across r²SCAN's least direct gap, at the zone-boundary point k = (1, 0, −0.5), is weak: its Kane energy 2|p|²/m is 0.02 eV, as a mean over polarisations. That is summed over the 2 transitions within about 0.03 eV of the lowest. The first transition at that point whose mean Kane energy is 1 eV or more lies 1.19 eV higher.", "Some polarisation reaches 1 per μm at 4.05 eV, and at 4.37 eV all of them do, a spread of 0.32 eV. The first polarisation lies at 34° from c and the last along b, 90° apart.", "Up to 11 eV, the mean ε₂, smoothed, has a peak of 6.8 at 6.1 eV.", "Spin–orbit coupling, which is left out, narrows the least direct gap by 0.42 eV, and may move the onsets by as much.", "The remaining notes are on the crystal's structure and ground state.", "The ground state's band edges weren't searched for again with spin–orbit coupling, so its gap with that may be too wide.", "Without spin–orbit coupling, a wide gap in r²SCAN of an oxide of Bi is typically within about 10% of the measured edge of absorption."]}, "run_times": {"this_property": ["HSE06 single point with band energies (55 atoms, 15 k-points, bands at 7 k-points): 2.7 min on 32 vCPUs (AMD EPYC).", "r²SCAN single point with independent-particle optics, 2 runs (55 atoms, 25 k-points): 57 s (1 k-point for the optics, 88 empty bands) and 32 min (171 empty bands) on 16 vCPUs (AMD EPYC).", "Together these used 10 vCPU-hours."]}}